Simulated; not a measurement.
{"formula": "KAgP2O6", "space_group": "P2_1/c", "property": "electric field gradients and quadrupole couplings", "method": {"name": "r²SCAN", "program": "dft", "known_error": "In our tests on 74 crystals, 83 quadrupole couplings of various elements lay typically 10% from the measured ones, and within 25% four times in five, though small ones can be far off."}, "notes": ["The gradients are for atoms at rest. Vzz is the tensor's principal value of largest size. A coupling is the size of eQVzz/h, for the isotope's tabulated quadrupole moment Q (Stone, IAEA, INDC(NDS)-0833, 2021). A site's number counts its element's sites in the structure's order.", "The remaining notes are on the crystal's structure and ground state.", "r²SCAN puts Cu's and Ag's filled d levels too high, so such a compound's gap is typically 0.8 to 1.5 eV too narrow, and can close."], "caution": "Some of these results are doubtful; see the notes after them.", "values": {"sites": {"K": {"Vzz_1e21_V_per_m2": -1.2, "asymmetry": 0.94, "Vzz_axis": "at 47° to its shortest bond (to O)", "isotope": "39K", "quadrupole_coupling_size_MHz": 1.75, "highest_NQR_line_MHz": 0.994}, "Ag": {"Vzz_1e21_V_per_m2": 3.21, "asymmetry": 0.68}, "P1": {"Vzz_1e21_V_per_m2": -7.84, "asymmetry": 0.61}, "P2": {"Vzz_1e21_V_per_m2": -8.12, "asymmetry": 0.47}, "O1": {"Vzz_1e21_V_per_m2": 7.77, "asymmetry": 0.36, "isotope": "17O", "quadrupole_coupling_size_MHz": 4.81, "highest_NQR_line_MHz": 1.41}, "O2": {"Vzz_1e21_V_per_m2": 13.6, "asymmetry": 0.36, "isotope": "17O", "quadrupole_coupling_size_MHz": 8.41, "highest_NQR_line_MHz": 2.46}, "O3": {"Vzz_1e21_V_per_m2": 8.2, "asymmetry": 0.26, "isotope": "17O", "quadrupole_coupling_size_MHz": 5.08, "highest_NQR_line_MHz": 1.5}, "O4": {"Vzz_1e21_V_per_m2": 7.51, "asymmetry": 0.17, "isotope": "17O", "quadrupole_coupling_size_MHz": 4.65, "highest_NQR_line_MHz": 1.39}, "O5": {"Vzz_1e21_V_per_m2": 12.7, "asymmetry": 0.46, "isotope": "17O", "quadrupole_coupling_size_MHz": 7.88, "highest_NQR_line_MHz": 2.27}, "O6": {"Vzz_1e21_V_per_m2": 7.69, "asymmetry": 0.27, "isotope": "17O", "quadrupole_coupling_size_MHz": 4.76, "highest_NQR_line_MHz": 1.41}}}, "structure": {"cell": {"a": 6.007, "b": 13.156, "c": 7.502, "beta": 94.71}, "sites": [["K", "4e", 0.2047, 0.1715, 0.2689], ["Ag", "4e", 0.311, 0.0264, 0.6925], ["P", "4e", 0.187, 0.6313, 0.8505], ["P", "4e", 0.3498, 0.674, 0.4953], ["O", "4e", 0.0393, 0.1518, 0.5898], ["O", "4e", 0.177, 0.6718, 0.6478], ["O", "4e", 0.2369, 0.6245, 0.3339], ["O", "4e", 0.2849, 0.527, 0.8631], ["O", "4e", 0.3675, 0.7051, 0.9559], ["O", "4e", 0.4206, 0.1449, 0.9341]], "relaxed_in": "r²SCAN", "starting_structure": "a measured one from the Crystallography Open Database"}, "ground_state": {"method": "r²SCAN", "program": "dft", "energy_above_hull_meV_per_atom": 0, "magnetic_order": "none"}, "notes_on_the_results": {"notes": ["Where the asymmetry is near 1, Vzz's sign and axis say little."]}, "run_times": {"this_property": ["r²SCAN single point with electric field gradients (40 atoms, 84 k-points): 18 s on 16 vCPUs (AMD EPYC)."]}}